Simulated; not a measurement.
{"formula": "LaRhBi", "space_group": "P-62m", "property": "Bader charges", "method": {"name": "r²SCAN, with Bader's analysis of the density", "program": "our DFT code", "known_error": "In our tests on over 100 crystals, our DFT code's and VASP's mean charges of an element differed by 0.01 e in the median, and by about 0.3 e at most, in perchlorates, where our DFT code's match a calculation with all the electrons."}, "notes": ["Sites are numbered by element in the order of the structure's list, and are given only where an element's atoms differ by 0.05 e or more.", "A Bader charge is not an oxidation state: in a salt it's usually smaller, and in an alloy it also counts how the atoms share the space.", "Our own script averages the atoms' charges, and gives any maximum of the density on a bond between two like atoms of a non-metal or metalloid to those atoms.", "Electrons between the atoms, as in an electride, count as an atom's unless the density has a maximum there.", "The values leave out spin–orbit coupling."], "values": {"mean_charges_e": {"La": 1.43, "Rh": -1.04, "Bi": -0.39}, "charges_of_unlike_sites_e": {"Rh1": -0.74, "Rh2": -1.2}, "mean_basin_volumes_Å3": {"La": 22.0, "Rh": 23.5, "Bi": 27.7}}, "structure": {"cell": {"a": 7.787, "c": 4.178}, "sites": [["La", "3f", 0.4062, 0, 0], ["Rh", "1a", 0, 0, 0], ["Rh", "2d", "1/3", "2/3", 0.5], ["Bi", "3g", 0.7405, 0, 0.5]], "relaxed_in": "r²SCAN", "starting_structure": "a calculated one from the Open Quantum Materials Database"}, "ground_state": {"method": "r²SCAN", "program": "our DFT code", "energy_above_hull_meV_per_atom": 29, "magnetic_order": "none"}, "run_times": {"this_property": ["Our DFT code, r²SCAN single point with Bader charges (9 atoms, 588 k-points): 30 s on 4 vCPUs (AMD EPYC)."]}}